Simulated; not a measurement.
{"material": "amorphous La₀.₉Hf₀.₁O₁.₁₃N₀.₂₈ on 4H-SiC", "family": "amorphous insulators on GaN and silicon carbide", "design": {"channel": "4H-SiC", "host": "La", "guest": "Hf", "share": 0.1, "nitrogen": 0.2}, "what": "one cell of amorphous La₀.₉Hf₀.₁O₁.₁₃N₀.₂₈", "formula": "Hf4La35N11O44", "method": "Quenched from the melt with the learned potential PET-MAD, which also gave the vibrations, and relaxed with its cell in r²SCAN (our DFT code). The gap with vibrations is from one snapshot, so its difference from the gap at rest is noisy. A gap is at Γ. It passes over one filled level for every 20 anions, and up to as many empty ones that are spread over fewer than ten atoms. The optical permittivity is from r²SCAN in VASP.", "check_against_measurements": {"summary": "Barriers for holes were compared with 18 photoemission values from three groups, mostly of simple oxides on GaN. A change of insulator within one group's values was 0.63 eV off, against 1.03 eV for predicting no change, but among the metal oxides alone it was hardly better than predicting no change. Barriers for electrons failed the same check (1.6 eV off, no better than no change), and oxynitrides, the interface's own dipole and the other properties are unchecked.", "properties": {"barrier for holes": {"bar": "missed, with an error in a change of 0.63 eV, where 0.5 was allowed and predicting no change gives 1.03", "least_change_taken_as_resolved": "0.65 eV"}}, "failed": {"barrier for electrons": "an error in a change of 1.63 eV, against a bar of 0.50 and 1.60 for predicting no change"}}, "known_limit": "Against 12 measured cases on GaN and SiC, ten of this method's conduction edges were within about 0.8 eV, as often high as low. MgO's was about 3 eV too low, and that of an oxide of Al and Ti 1.5 eV too high. So a change in the barrier for electrons between insulators was no better than predicting none.", "caveats": ["By our own rule, a cell is partly crystallised if its cations' strongest Bragg peak is over half a perfect crystal's. Glassy ones have 0.15 to 0.4 of it, and some lie between.", "The hybrid's gaps of these glasses can miss those of real films by about 2 eV either way. Silica's is 9.9 eV against a measured 8.9 (Afanas'ev and Stesmans, 2000), and MgO's barriers on GaN are 2.3 eV for holes and 0.1 for electrons, against a measured 1.2 and 2.8 (Supardan and colleagues, 2019)."], "quench_ps": 13.8, "partly_crystallised": false, "density_g_cm3": 6.186, "optical_permittivity_zz": 4.616, "gap_ev": {"r2scan": 2.715, "hse06": 3.473, "dielectric_dependent_pbe0": 3.952, "dielectric_dependent_pbe0_with_vibrations": 4.025}, "cations": {"Hf": {"anions_around": 4.25, "median_bond_angstrom": 2.046}, "La": {"anions_around": 5.771, "median_bond_angstrom": 2.449}}, "largest_force_left_ev_angstrom": 0.034, "structure_from_learned_potential": {"lattice_angstrom": [[11.933, 0.0, 0.0], [0.0, 11.933, 0.0], [0.0, 0.0, 11.933]], "sites_fractional": [["La", 0.7399, 0.6036, 0.5323], ["La", 0.9446, 0.5611, 0.2765], ["La", 0.8552, 0.3803, 0.0459], ["La", 0.1784, 0.2645, 0.7964], ["La", 0.5409, 0.7259, 0.7353], ["La", 0.4467, 0.7932, 0.9815], ["La", 0.3363, 0.0617, 0.054], ["La", 0.2481, 0.6518, 0.7392], ["O", 0.7097, 0.315, 0.9159], ["Hf", 0.7439, 0.8025, 0.2904], ["N", 0.6827, 0.8102, 0.9005], ["O", 0.1361, 0.3326, 0.6216], ["La", 0.4806, 0.9698, 0.3021], ["La", 0.0147, 0.7221, 0.522], ["N", 0.5183, 0.0505, 0.9302], ["N", 0.6056, 0.7133, 0.2428], ["O", 0.3901, 0.899, 0.1387], ["La", 0.2401, 0.5259, 0.3789], ["N", 0.6788, 0.949, 0.3464], ["La", 0.398, 0.2842, 0.2684], ["La", 0.1223, 0.0441, 0.3053], ["O", 0.0259, 0.425, 0.1384], ["Hf", 0.5075, 0.6893, 0.3845], ["O", 0.3218, 0.6744, 0.0854], ["O", 0.8491, 0.7083, 0.3884], ["La", 0.6699, 0.4122, 0.2954], ["La", 0.9367, 0.968, 0.0611], ["O", 0.8294, 0.8062, 0.1484], ["La", 0.4293, 0.0751, 0.7465], ["La", 0.6729, 0.9413, 0.5625], ["O", 0.7575, 0.2655, 0.1762], ["Hf", 0.663, 0.9732, 0.8646], ["O", 0.3137, 0.0342, 0.4019], ["La", 0.2822, 0.8706, 0.5236], ["O", 0.7099, 0.6415, 0.7182], ["O", 0.7724, 0.0285, 0.7392], ["La", 0.1583, 0.9374, 0.8098], ["La", 0.8746, 0.1755, 0.8384], ["O", 0.2955, 0.446, 0.2034], ["La", 0.7224, 0.6692, 0.0408], ["O", 0.564, 0.9182, 0.7254], ["O", 0.262, 0.022, 0.6476], ["O", 0.1444, 0.9501, 0.1204], ["O", 0.9395, 0.0393, 0.2461], ["N", 0.9368, 0.561, 0.6661], ["O", 0.981, 0.8859, 0.8839], ["N", 0.5869, 0.738, 0.5281], ["O", 0.115, 0.6103, 0.8798], ["O", 0.2997, 0.6195, 0.545], ["O", 0.4235, 0.5488, 0.7519], ["La", 0.4321, 0.453, 0.5763], ["La", 0.6195, 0.1897, 0.0494], ["O", 0.9976, 0.3591, 0.8712], ["O", 0.2516, 0.0964, 0.8852], ["La", 0.7297, 0.4532, 0.7758], ["O", 0.7849, 0.5154, 0.1646], ["O", 0.2403, 0.179, 0.1955], ["O", 0.5254, 0.3635, 0.1332], ["La", 0.9688, 0.3921, 0.5555], ["O", 0.5437, 0.0896, 0.5779], ["O", 0.6264, 0.4408, 0.601], ["N", 0.3394, 0.8043, 0.8176], ["N", 0.8508, 0.5627, 0.9141], ["La", 0.2502, 0.1898, 0.5347], ["O", 0.5402, 0.6092, 0.9806], ["O", 0.9807, 0.1649, 0.0097], ["O", 0.1351, 0.8047, 0.651], ["O", 0.3182, 0.3462, 0.4396], ["O", 0.8009, 0.1081, 0.5077], ["O", 0.1283, 0.8569, 0.4043], ["N", 0.2553, 0.378, 0.95], ["O", 0.624, 0.2513, 0.3848], ["O", 0.8236, 0.4545, 0.4133], ["La", 0.662, 0.2385, 0.5724], ["La", 0.9568, 0.0295, 0.5899], ["O", 0.7641, 0.062, 0.9763], ["O", 0.373, 0.7884, 0.3568], ["N", 0.3824, 0.2857, 0.7223], ["La", 0.8574, 0.7657, 0.7914], ["O", 0.0537, 0.5341, 0.4389], ["La", 0.4636, 0.5485, 0.1525], ["La", 0.1799, 0.5416, 0.0574], ["La", 0.4309, 0.3984, 0.8785], ["Hf", 0.9867, 0.5203, 0.826], ["N", 0.4853, 0.5224, 0.3659], ["O", 0.0355, 0.106, 0.744], ["O", 0.0715, 0.1334, 0.4705], ["O", 0.4823, 0.1222, 0.1845], ["La", 0.2279, 0.7987, 0.2135], ["O", 0.8245, 0.3082, 0.6817], ["O", 0.1277, 0.6332, 0.2336], ["La", 0.1245, 0.2698, 0.0732], ["La", 0.7805, 0.1196, 0.3146], ["O", 0.8744, 0.8379, 0.6032]]}, "structure_after_r2scan": {"lattice_angstrom": [[11.973, -0.015, 0.258], [-0.015, 11.75, -0.0], [0.258, -0.0, 12.28]], "sites_fractional": [["La", 0.733, 0.6051, 0.5313], ["La", 0.9482, 0.5563, 0.2845], ["La", 0.8503, 0.4022, 0.042], ["La", 0.1571, 0.2537, 0.8294], ["La", 0.5234, 0.7319, 0.7119], ["La", 0.4467, 0.7808, 0.9655], ["La", 0.3345, 0.0708, 0.0443], ["La", 0.2457, 0.6433, 0.7396], ["O", 0.7121, 0.3259, 0.9204], ["Hf", 0.7456, 0.8049, 0.2934], ["N", 0.6687, 0.8224, 0.9098], ["O", 0.1237, 0.3377, 0.6512], ["La", 0.49, 0.953, 0.2731], ["La", 0.0086, 0.7225, 0.5266], ["N", 0.5165, 0.0767, 0.9197], ["N", 0.6013, 0.7291, 0.2468], ["O", 0.3897, 0.8949, 0.1155], ["La", 0.2457, 0.539, 0.3813], ["N", 0.6858, 0.9562, 0.3424], ["La", 0.3911, 0.28, 0.272], ["La", 0.1352, 0.0321, 0.317], ["O", 0.0167, 0.4225, 0.1434], ["Hf", 0.5059, 0.6832, 0.3849], ["O", 0.3218, 0.6608, 0.0727], ["O", 0.8451, 0.7077, 0.3881], ["La", 0.6736, 0.4136, 0.294], ["La", 0.9503, 0.9662, 0.0532], ["O", 0.8323, 0.8254, 0.1546], ["La", 0.4267, 0.0734, 0.7391], ["La", 0.6748, 0.9499, 0.5566], ["O", 0.767, 0.269, 0.1675], ["Hf", 0.6574, 0.9848, 0.8628], ["O", 0.3266, 0.9941, 0.3758], ["La", 0.2822, 0.8581, 0.5148], ["O", 0.7004, 0.6555, 0.7126], ["O", 0.7804, 0.025, 0.7419], ["La", 0.1569, 0.9309, 0.7972], ["La", 0.8686, 0.1799, 0.8373], ["O", 0.3026, 0.4488, 0.217], ["La", 0.7261, 0.6897, 0.0441], ["O", 0.5697, 0.9217, 0.7244], ["O", 0.2681, 0.0145, 0.6328], ["O", 0.1367, 0.945, 0.1228], ["O", 0.9726, 0.0992, 0.2243], ["N", 0.9362, 0.5707, 0.6716], ["O", 0.9799, 0.8761, 0.8863], ["N", 0.5807, 0.7471, 0.5188], ["O", 0.123, 0.5895, 0.8865], ["O", 0.3188, 0.6206, 0.5516], ["O", 0.4192, 0.5412, 0.7584], ["La", 0.4307, 0.4494, 0.5795], ["La", 0.6221, 0.1987, 0.0522], ["O", 0.9766, 0.3696, 0.8717], ["O", 0.2555, 0.0766, 0.8757], ["La", 0.7217, 0.4665, 0.7833], ["O", 0.7898, 0.5338, 0.1696], ["O", 0.239, 0.1727, 0.2044], ["O", 0.531, 0.3649, 0.152], ["La", 0.9693, 0.3989, 0.5676], ["O", 0.5598, 0.1047, 0.5883], ["O", 0.6226, 0.4458, 0.6141], ["N", 0.3386, 0.7992, 0.8059], ["N", 0.8449, 0.5796, 0.9115], ["La", 0.234, 0.2059, 0.5606], ["O", 0.5534, 0.6079, 0.9959], ["O", 0.0075, 0.1533, 0.9782], ["O", 0.1352, 0.7952, 0.6482], ["O", 0.3132, 0.3476, 0.4461], ["O", 0.8098, 0.1101, 0.5015], ["O", 0.122, 0.8519, 0.4123], ["N", 0.2591, 0.3445, 0.969], ["O", 0.644, 0.2476, 0.3809], ["O", 0.8227, 0.4499, 0.4235], ["La", 0.6772, 0.2526, 0.5645], ["La", 0.9563, 0.0328, 0.5907], ["O", 0.7621, 0.0698, 0.97], ["O", 0.3524, 0.7334, 0.34], ["N", 0.3665, 0.2804, 0.72], ["La", 0.84, 0.7804, 0.7856], ["O", 0.0583, 0.5358, 0.4443], ["La", 0.4681, 0.5516, 0.1552], ["La", 0.1848, 0.5139, 0.0613], ["La", 0.423, 0.3757, 0.8699], ["Hf", 0.983, 0.5306, 0.8272], ["N", 0.5074, 0.5148, 0.3782], ["O", 0.0376, 0.103, 0.7377], ["O", 0.0787, 0.1339, 0.471], ["O", 0.4821, 0.1186, 0.1774], ["La", 0.2292, 0.7894, 0.1967], ["O", 0.8204, 0.3145, 0.687], ["O", 0.1268, 0.6266, 0.2303], ["La", 0.0794, 0.236, 0.1242], ["La", 0.7906, 0.1265, 0.3108], ["O", 0.8678, 0.8437, 0.5984]]}, "run_times": ["r²SCAN and HSE06 on the channel's crystal in our DFT code (8 atoms): 8 s on 16 vCPUs (Intel Xeon).", "melt, quench and vibrations of the glass with PET-MAD, 6 runs (94 atoms): 772 to 1,903 s each on 4 vCPUs (AMD EPYC, Intel Xeon).", "r²SCAN relaxation of the glass in our DFT code, 6 runs (94 atoms): 177 to 720 s each on 16 vCPUs (AMD EPYC, Intel Xeon).", "levels of the glass in our DFT code, once with HSE06 and twice with dielectric-dependent PBE0, 6 runs (94 atoms): 353 to 561 s each on 16 vCPUs (AMD EPYC, Intel Xeon).", "melt and quench of the insulator on the channel with PET-MAD, 10 runs (268 atoms): 958 to 1,598 s each on 16 vCPUs (AMD EPYC, Intel Xeon).", "r²SCAN relaxation of the stack in our DFT code, 10 runs (364 atoms): 292 to 1,184 s each on 16 vCPUs (AMD EPYC, Intel Xeon)."]}